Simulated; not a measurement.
{"formula": "C5H7CdCl2NO2", "space_group": "P2_12_12_1", "property": "electric field gradients and quadrupole couplings", "method": {"name": "r²SCAN+rVV10", "program": "dft", "known_error": "In our tests on 74 crystals, 83 quadrupole couplings of various elements lay typically 10% from the measured ones, and within 25% four times in five, though small ones can be far off."}, "notes": ["The gradients are for atoms at rest. Vzz is the tensor's principal value of largest size. A coupling is the size of eQVzz/h, for the isotope's tabulated quadrupole moment Q (Stone, IAEA, INDC(NDS)-0833, 2021). A site's number counts its element's sites in the structure's order.", "Our tests had no ²H, and no ¹⁴N in a molecule. Where water or a CH₃, NH₃ or NH₄ group turns, a measured coupling is an average, and can be far smaller.", "The remaining notes are on the crystal's structure and ground state.", "The gap in r²SCAN+rVV10 is typically 20 to 30% too narrow, by our tests."], "structure": {"cell": {"a": 6.221, "b": 7.365, "c": 19.024}, "sites": [["N", "4a", 0.131, 0.0876, 0.3653], ["H", "4a", 0.0012, 0.715, 0.4547], ["H", "4a", 0.0362, 0.5588, 0.2583], ["H", "4a", 0.0622, 0.8274, 0.3325], ["H", "4a", 0.0523, 0.9313, 0.5555], ["H", "4a", 0.1328, 0.3831, 0.2923], ["H", "4a", 0.1523, 0.2519, 0.5286], ["H", "4a", 0.2021, 0.3438, 0.4018], ["Cd", "4a", 0.006, 0.4241, 0.7501], ["C", "4a", 0.0462, 0.8552, 0.4462], ["C", "4a", 0.0769, 0.9137, 0.378], ["C", "4a", 0.0731, 0.9755, 0.5016], ["C", "4a", 0.1298, 0.1542, 0.4867], ["C", "4a", 0.158, 0.2083, 0.4181], ["O", "4a", 0.1493, 0.5157, 0.2904], ["O", "4a", 0.1618, 0.1416, 0.2992], ["Cl", "4a", 0.0685, 0.6771, 0.6561], ["Cl", "4a", 0.1598, 0.1721, 0.6692]], "relaxed_in": "r²SCAN+rVV10", "starting_structure": "a measured one from the Crystallography Open Database"}, "values": {"sites": {"N": {"Vzz_1e21_V_per_m2": 5.07, "asymmetry": 0.35, "isotope": "14N", "quadrupole_coupling_size_MHz": 2.51, "highest_NQR_line_MHz": 2.1}, "H1": {"Vzz_1e21_V_per_m2": 2.89, "asymmetry": 0.05, "isotope": "2H", "quadrupole_coupling_size_MHz": 0.199, "highest_NQR_line_MHz": 0.152}, "H2": {"Vzz_1e21_V_per_m2": 3.27, "asymmetry": 0.12, "isotope": "2H", "quadrupole_coupling_size_MHz": 0.226, "highest_NQR_line_MHz": 0.176}, "H3": {"Vzz_1e21_V_per_m2": 2.87, "asymmetry": 0.09, "isotope": "2H", "quadrupole_coupling_size_MHz": 0.198, "highest_NQR_line_MHz": 0.153}, "H4": {"Vzz_1e21_V_per_m2": 2.76, "asymmetry": 0.03, "isotope": "2H", "quadrupole_coupling_size_MHz": 0.191, "highest_NQR_line_MHz": 0.145}, "H5": {"Vzz_1e21_V_per_m2": 3.34, "asymmetry": 0.11, "isotope": "2H", "quadrupole_coupling_size_MHz": 0.231, "highest_NQR_line_MHz": 0.18}, "H6": {"Vzz_1e21_V_per_m2": 2.82, "asymmetry": 0.05, "isotope": "2H", "quadrupole_coupling_size_MHz": 0.195, "highest_NQR_line_MHz": 0.149}, "H7": {"Vzz_1e21_V_per_m2": 2.82, "asymmetry": 0.11, "isotope": "2H", "quadrupole_coupling_size_MHz": 0.195, "highest_NQR_line_MHz": 0.151}, "Cd": {"Vzz_1e21_V_per_m2": 1.74, "asymmetry": 0.39}, "C1": {"Vzz_1e21_V_per_m2": 2.99, "asymmetry": 0.19}, "C2": {"Vzz_1e21_V_per_m2": -3.22, "asymmetry": 0.36}, "C3": {"Vzz_1e21_V_per_m2": 3.75, "asymmetry": 0.12}, "C4": {"Vzz_1e21_V_per_m2": 3.13, "asymmetry": 0.19}, "C5": {"Vzz_1e21_V_per_m2": -3.07, "asymmetry": 0.21}, "O1": {"Vzz_1e21_V_per_m2": -12.4, "asymmetry": 0.79, "isotope": "17O", "quadrupole_coupling_size_MHz": 7.71, "highest_NQR_line_MHz": 2.11}, "O2": {"Vzz_1e21_V_per_m2": 26.2, "asymmetry": 0.32, "isotope": "17O", "quadrupole_coupling_size_MHz": 16.2, "highest_NQR_line_MHz": 4.78}, "Cl1": {"Vzz_1e21_V_per_m2": -7.15, "asymmetry": 0.2, "Vzz_axis": "at 87° to its shortest bond (to Cd)", "isotope": "35Cl", "quadrupole_coupling_size_MHz": 14.1, "highest_NQR_line_MHz": 7.11}, "Cl2": {"Vzz_1e21_V_per_m2": -6.64, "asymmetry": 0.17, "Vzz_axis": "at 89° to its shortest bond (to Cd)", "isotope": "35Cl", "quadrupole_coupling_size_MHz": 13.1, "highest_NQR_line_MHz": 6.59}}}, "ground_state": {"method": "r²SCAN+rVV10", "program": "dft", "energy_above_hull_meV_per_atom": 251, "magnetic_order": "none"}, "notes_on_the_results": {"notes": ["By Löwdin's projections, Cl1's p orbital along the axis of Vzz holds 1.96 electrons, and the two across it 1.87 each on average; Cl2's p orbital along the axis of Vzz holds 1.96 electrons, and the two across it 1.87 each on average. These counts move charge from anions to cations, so they compare only between sites with like neighbours, and to about 0.03 electron. In our tests an imbalance of under 0.2 electron followed the gradient poorly."]}, "run_times": {"this_property": ["r²SCAN+rVV10 single point with electric field gradients (72 atoms, 50 k-points): 48 s on 16 vCPUs (AMD EPYC).", "r²SCAN+rVV10 single point (72 atoms, 50 k-points): 74 s on 16 vCPUs (AMD EPYC).", "Together these used 33 vCPU-minutes."]}}